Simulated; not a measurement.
{"formula": "SrHfWO6", "space_group": "P-31c", "property": "refractive index and optical absorption", "method": {"name": "r²SCAN by independent particles, moved to HSE06's gap, without excitons, local fields, phonons or spin–orbit coupling", "program": "dft", "known_error": "In our tests on 54 crystals with direct gaps over 1.2 eV, it missed the refractive index measured below the gap by 3% on average, while Abbe numbers were about a quarter too high, and absorption near the edge was often only half the measured."}, "notes": ["If p, d or f levels of W form a band edge, spin–orbit coupling mixes them, which can brighten a weak or forbidden transition, though not one that parity forbids.", "The onsets share the error of HSE06's gap. In our tests on 35 oxides of early transition metals to which it gave over 4 eV, HSE06's gap was always wider than the measured one, mostly an edge of absorption, by 1.0 eV on average.", "The remaining notes are on the crystal's structure and ground state.", "In a wide-gap oxide of Ti, V, Nb, Ta, Mo or W, the gap in r²SCAN is typically 0 to 15% below the measured edge of absorption, by our tests."], "caution": "Some of these results are doubtful; see the notes after them.", "values": {"refractive_index_at_long_wavelengths": 1.98, "electronic_permittivity": 3.92, "refractive_index_at_589_nm": 2.03, "refractive_index_at_589_nm_by_polarisation": {"across c": 2.06, "along c": 1.95}, "birefringence_at_long_wavelengths": 0.1, "birefringence_at_589_nm": 0.109, "abbe_number": 30, "onset_of_direct_absorption_at_1_per_μm_eV": 5.17, "onset_above_band_gap_eV": 0.14, "onset_of_direct_absorption_at_10_per_μm_eV": 5.31, "direct_absorption_at_589_nm_per_μm": 0, "efficiency_of_an_ideal_solar_cell_0.5_μm_thick_by_direct_absorption_percent": 0.0}, "structure": {"cell": {"a": 5.354, "c": 10.536}, "sites": [["Sr", "2b", 0, 0, 0], ["Hf", "2c", "1/3", "2/3", 0.25], ["W", "2d", "2/3", "1/3", 0.25], ["O", "12i", 0.021, 0.3894, 0.6467]], "relaxed_in": "r²SCAN", "starting_structure": "a calculated one from the Alexandria database"}, "ground_state": {"method": "r²SCAN", "program": "dft", "energy_above_hull_meV_per_atom": 101, "magnetic_order": "none"}, "notes_on_the_results": {"notes": ["Every transition is moved up by 1.10 eV, which makes the least direct gap 5.11 eV, as in HSE06. The band gap in HSE06 is 5.03 eV, and without phonons nothing is absorbed between the two.", "The transition across r²SCAN's least direct gap, at Γ, is weak: its Kane energy 2|p|²/m is 0.11 eV, as a mean over polarisations (0.00 across c and 0.33 along c). The first transition at that point whose mean Kane energy is 1 eV or more lies 0.05 eV higher.", "The polarisations' onsets lie close together: their spread, from where one reaches 1 per μm to where all do, is 0.05 eV.", "Up to 12 eV, the mean ε₂, smoothed, has peaks of 6.8 at 5.8 eV and 4.1 at 9.9 eV.", "Spin–orbit coupling, which is left out, narrows the least direct gap by 0.11 eV, and may move the onsets by as much."]}, "run_times": {"this_property": ["HSE06 single point (18 atoms, 32 k-points): 16 s on 16 vCPUs (AMD EPYC).", "r²SCAN single point with independent-particle optics, 2 runs (18 atoms, 75 k-points): 19 s (1 k-point for the optics, 62 empty bands) and 4.0 min (86 empty bands) on 4 vCPUs (AMD EPYC).", "Together these used 21 vCPU-minutes."]}}